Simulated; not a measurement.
{"formula": "AgCuIn2S4", "space_group": "I-4", "property": "orbital make-up of the electronic states", "method": {"name": "r²SCAN, with Löwdin's projections of the states", "program": "our DFT code", "known_error": "In our tests on 61 crystals, our DFT code and VASP agreed within 0.05 eV on a centre and 1 point on a share nine times in ten, but another choice of orbitals often changes a share by 10 to 60% of itself, and typically moves a centre by 0.1 eV, or by 0.3 for an early metal's d and 0.7 for a metal's p."}, "notes": ["Our DFT code projects the states on free atoms' orbitals, made orthogonal by Löwdin's method, and our own script averages over energy, so counts and shares are approximate.", "A shell's centre is the mean energy of the middle 80% of its filled states, over all its element's atoms, and its marks are the means around their 10% and 90% points. Its count includes its share of the bonds, so a formally empty shell has one too.", "Energies are from the valence-band top, and states are counted down to −12 eV, or −17 for In 5s, In 5p and S 3p. A shell may have gaps between its marks, so its centre is a mean and needn't be a level. Weight in a distant band can pull a mark far out, and the centre too.", "The shares of the highest filled and the lowest empty state are means over any states that are degenerate with them. Those within 0.3 eV can differ, since a flatter band nearby can outweigh that state.", "These states are calculated without spin–orbit coupling, which would split In 5p.", "The remaining notes are on the crystal's structure and ground state.", "r²SCAN puts Cu's and Ag's filled d levels too high, so such a compound's gap is typically 0.6 to 1.1 eV too narrow, and can close."], "caution": "Some of these results are doubtful; see the notes after them.", "values": {"filled_shells": {"Ag 4d": {"electrons_per_atom": 9.8, "centre_eV": -3.37, "lower_mark_eV": -4.6, "upper_mark_eV": -1.7}, "Cu 3d": {"electrons_per_atom": 9.8, "centre_eV": -1.43, "lower_mark_eV": -3.5, "upper_mark_eV": -0.5}, "In 5s": {"electrons_per_atom": 1.0, "centre_eV": -7.01, "lower_mark_eV": -13.7, "upper_mark_eV": -3.3}, "In 5p": {"electrons_per_atom": 1.5, "centre_eV": null, "lower_mark_eV": null, "upper_mark_eV": -1.9}, "S 3p": {"electrons_per_atom": 4.8, "centre_eV": -3.62, "lower_mark_eV": -5.9, "upper_mark_eV": -1.0}}, "shares_within_0.3_eV_of_the_valence_band_top_percent": {"S 3p": 45, "Cu 3d": 43, "Ag 4d": 7, "In 5p": 1, "the rest": 3}, "shares_within_0.3_eV_of_the_conduction_band_bottom_percent": {"In 5s": 30, "S 3p": 21, "Cu 3d": 4, "Ag 4d": 1, "the rest": 44}, "shares_of_the_highest_filled_state_percent": {"S 3p": 49, "Cu 3d": 41, "Ag 4d": 7, "the rest": 2}, "shares_of_the_lowest_empty_state_percent": {"In 5s": 34, "S 3p": 11, "Cu 3d": 1, "the rest": 54}}, "structure": {"cell": {"a": 5.67, "c": 11.361}, "sites": [["Ag", "2a", 0, 0, 0], ["Cu", "2c", 0, 0.5, 0.25], ["In", "2b", 0, 0, 0.5], ["In", "2d", 0, 0.5, 0.75], ["S", "8g", 0.2318, 0.2588, 0.3668]], "relaxed_in": "r²SCAN", "starting_structure": "a calculated one from the Materials Project"}, "ground_state": {"method": "r²SCAN", "program": "our DFT code", "energy_above_hull_meV_per_atom": 6, "magnetic_order": "none"}, "notes_on_the_results": {"notes": ["Part of In 5p lies far down, among the s bands, which pull its lower mark down to −13.5 eV, and can pull its centre too, which comes out at −6.42 eV, so neither is given as a value.", "At the conduction-band bottom the band is so light that few k-points lie near it, so the shares within 0.3 eV of it may be off by 10 points.", "The rest of the states lies in shells that aren't named, such as most elements' outer s, or in no orbital, as between the atoms. At the conduction-band bottom it is so large that the named shells are a poor description. Most metals' empty p shells aren't projected on, so their neighbours' counts and shares take in part of that weight."]}, "run_times": {"this_property": ["Our DFT code, r²SCAN single point with density of states (8 atoms, 6×6×6 k-mesh, 11×11×11 k-mesh for the density of states): 12 s on 16 vCPUs (AMD EPYC)."]}}